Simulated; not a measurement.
{"formula": "TiRuO4", "space_group": "Cmmm", "property": "surface energy and work function", "of": {"face": "(0 1 0)", "termination": "O, with TiRuO2 at 1.26 Å beneath it as cut"}, "method": {"name": "r²SCAN on a slab", "program": "dft", "known_error": "In our r²SCAN tests on four faces of Fe and Ni, work functions were 0.25 to 1.0 eV too low, and Fe's mean surface energy matched measurement; other magnets' are untested."}, "notes": ["The slab was started in the crystal's magnetic order, and no other was tried at the face.", "The surface stress is rough: in our test on one face of a metal, it went from 0.8 to 1.9 N/m with the mesh and the thickness.", "The moments are sizes, for each element's outermost atoms, however deep those lie. Each is within a sphere whose radius is about 0.4 of its atom's shortest bond, so a change in that bond at the face changes the value by that alone.", "The cut breaks 10.2 Ti–O (1.96 Å) bonds per nm², for the two new faces together.", "The slab is bare and stoichiometric. A learned potential (PET-OMat) chose its cut and starting positions, from which r²SCAN relaxed it. A reconstruction may have been missed, and no other thickness was tried.", "The remaining notes are on the crystal's structure and ground state.", "Without a U, r²SCAN can turn an insulating oxide or halide with moments into a metal.", "r²SCAN can give a metal moments that are too large, or that the real one lacks, and can choose the wrong order."], "caution": "The crystal's structure or ground state is in some doubt; see the notes after the results.", "structure": {"cell": {"a": 6.427, "b": 6.457, "c": 3.051}, "sites": [["Ti", "2a", 0, 0, 0], ["Ru", "2c", 0.5, 0, 0.5], ["O", "4h", 0.1941, 0, 0.5], ["O", "4i", 0, 0.3041, 0]], "relaxed_in": "r²SCAN", "starting_structure": "a calculated one from the Alexandria database", "slab": {"atoms": 48, "thickness_A": 12.9, "surface_cell": {"a": 6.1, "b": 6.43, "gamma": 90.0}}}, "values": {"surface_energy_J_per_m2": 0.88, "work_function_eV": 5.73, "tensile_surface_stress_averaged_over_directions_N_per_m": 2.2, "outer_atoms_move_out_from_slab_middle_A": {"O": 0.03}, "moment_within_spheres_of_topmost_atoms_μB": {"Ru": 1.15}, "their_moment_within_spheres_in_the_crystal_μB": {"Ru": 1.05}}, "ground_state": {"method": "r²SCAN", "program": "dft", "energy_above_hull_meV_per_atom": 62, "magnetic_order": "antiferromagnetic"}, "notes_on_the_results": {"notes": ["The remaining notes are on the crystal's structure and ground state.", "Against the structure on which the magnetic orders were first compared, the lowest one's relaxation strains the crystal by up to 3.0%.", "The ground state leaves out spin–orbit coupling, which is strong on Ru, and can change or remove the moments, and with them the order and any gap."]}, "run_times": {"this_property": ["The learned potential PET-OMat, first guess at the structure, which DFT may not use (12 atoms): 12 s on 4 vCPUs (AMD EPYC).", "The learned potential PET-OMat, screening and relaxations of candidate slabs, 3 runs (at most 96 atoms): from 93 s (1 face) to 5.1 min (13 faces) on 16 vCPUs (AMD EPYC), summing to 9.1 min.", "r²SCAN relaxation in a fixed cell, 4 runs (spin-polarised, cell with vacuum): from 1.7 min to 3.9 min (both of those: 48 atoms, 36 k-points, 6 steps) on 16 vCPUs, summing to 9.8 min.", "r²SCAN single point, 6 runs (spin-polarised): from 32 s (12 atoms, 1,701 k-points) to 2.7 min (36 atoms, 108 k-points, cell with vacuum) on 16 vCPUs (AMD EPYC), summing to 7.7 min.", "r²SCAN single point with band energies, 2 runs (spin-polarised, cell with vacuum): 2.0 min (48 atoms, 81 k-points, bands at 16 k-points) and 3.8 min (36 atoms, 108 k-points, bands at 22 k-points) on 16 vCPUs (AMD EPYC).", "Together these used 8.6 vCPU-hours.", "These runs were for 3 cuts of its faces together."]}}